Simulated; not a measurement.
{"material": "amorphous SiO₂/largely crystalline HfO₂ with an oxide layer of 50% Sc and 50% V", "family": "dipole layers between amorphous silica and largely crystalline hafnia", "design": {"dopant": "Sc", "codopant": "V", "share": 50}, "added_cations_1e14_per_cm2": {"Sc": 3.63, "V": 3.63}, "method": "Learned potentials made this structure. NEP89 quenched the two films, and PET-MAD relaxed them, and then, with every mass set to 25 u, melted the middle of the stack at 5000 K, held it at 3200 K for 4.5 ps, cooled it to 1400 K in 9 ps and then to 100 K, and relaxed it. r²SCAN at 500 eV (PAW, Γ point, dipole correction) then relaxed it for up to 12 steps, towards 0.12 eV/Å. Atoms tagged 0 stayed where the potentials put them, and those tagged 2 moved as one body. The undoped stacks' and crystalline oxides' values were calculated beforehand in the DFT code, with the same PAW files. A threshold shift is the vacuum step of a blank, which is the same stack with a layer of HfO₂, less this stack's.", "check_against_measurements": "This method missed its check: for six elements, differences between mean shifts were 0.32 V off, where 0.25 was allowed and predicting no change gives 0.44. That supports a large change's direction, and not its size. The other quantities are unchecked. Measured with Sc alone, in other stacks: −0.05 V for a whole film of its oxide, with fixed charge taken out (Adachi et al., ECS Transactions 11(4), 157, 2007). No measured shift was compared for V.", "limits": "There is no silicon channel, gate metal or fixed charge, and the layer was put at the interface by hand. The potentials have no explicit long-range electrostatics. PET-MAD's energies favour large dipoles more than r²SCAN's do, so it probably exaggerates differences between layers. The slab's free faces can set its gap. The melt's height is fixed by an assumed volume for each oxide, which the added thickness mostly repeats.", "note": "This is one small glass. Its step scatters from glass to glass by 0.6 to 1.2 V, depending on the layer, so only the mean of many is a prediction. A state's shares are as the DFT code divides it among the atoms, and another division would give other shares.", "zero_of_the_shifts": "The blank only adds HfO₂ to HfO₂, which should shift nothing, yet its vacuum step lies 0.26 ± 0.05 V from that of the stack with no layer, for an unknown cause. So the zero of these shifts is unsure by about that much, and those from the blank were mostly more negative than the measured ones. This layer's mean shift is negative from the blank and positive from the stack with no layer, so the calculation doesn't show which way it moves a threshold.", "threshold_shift_of_all_cells_V": {"mean": -0.174, "standard_error": 0.071, "cells": 126, "mean_from_the_stack_with_no_layer": 0.092}, "r2SCAN": {"vacuum_step_hafnia_less_silica_eV": -1.506, "slab_gap_eV": 2.131, "highest_filled_state_shares": {"O": 0.96, "Si": 0.0, "Hf": 0.04, "V": 0.0, "Sc": 0.0}, "lowest_empty_state_shares": {"O": 0.26, "Si": 0.01, "Hf": 0.0, "V": 0.72, "Sc": 0.0}, "threshold_shift_V": 0.555, "largest_force_left_eV_per_angstrom": 0.201, "dopants": {"Sc": {"effective_coordination_number": 5.15, "oxygen_bond_angstrom": 2.097, "share_of_its_oxygens_on_Si": 0.14, "share_of_its_oxygens_on_Hf": 0.67}, "V": {"effective_coordination_number": 3.63, "oxygen_bond_angstrom": 1.712, "share_of_its_oxygens_on_Si": 0.14, "share_of_its_oxygens_on_Hf": 0.36}}, "Si_O_Si_bridges": 45, "oxygens_on_one_Si": 6, "O_O_bonds": 0}, "structure_from_the_learned_potentials": {"cell_angstrom": [10.5, 10.5, 29.0], "elements": "O O O O Si O O Si O O O Si O O Si O O Si O O O O O O O O O O Si O Si O Si O O Si O Si O O O O Si O Si O O Si O O Si Si Si O O Si O O O O O Si Si O Si Si O Si Si Si O O O O O O O O O O Hf Hf Hf Hf Hf O Hf O O Hf Hf O O O O O O O O Hf O O O Hf Hf O Hf O O Hf Hf O Hf O O Hf O O O O O O Hf O O Hf Hf Hf O O Hf Hf Hf O Hf O O O O O O O O O O O V O O O V O Sc Sc O V O O O Sc Sc V O O O O O O", "tags": "010000101011000010001100101101100111011101101010101010001111111000110110212121212221211122121222221122121221111222212111122112112111222211111221111111111111111111111111", "positions_angstrom": [[1.927, 1.31, 7.467], [6.367, 0.955, 10.973], [3.949, 4.829, 5.696], [0.362, 1.265, 5.346], [1.901, 1.433, 5.834], [4.692, 8.739, 5.212], [6.824, 6.409, 12.022], [2.369, 4.428, 5.826], [1.484, 1.563, 11.885], [0.579, 6.617, 7.27], [0.557, 6.854, 11.557], [4.984, 9.745, 12.926], [9.398, 4.539, 7.047], [5.057, 4.369, 7.897], [8.849, 8.543, 5.892], [2.846, 0.21, 5.32], [1.426, 9.44, 11.683], [0.757, 1.27, 8.584], [10.086, 7.746, 5.171], [2.122, 8.178, 5.691], [8.655, 0.279, 12.078], [9.012, 5.218, 11.333], [7.41, 8.107, 5.259], [7.438, 3.297, 8.272], [5.089, 2.736, 9.755], [5.612, 6.641, 6.506], [4.946, 8.108, 9.564], [2.461, 7.748, 10.086], [5.364, 5.053, 6.466], [9.684, 2.688, 12.288], [5.428, 5.792, 12.568], [6.166, 9.104, 7.33], [8.04, 3.655, 6.795], [1.025, 4.243, 11.508], [0.129, 5.301, 9.352], [8.77, 8.306, 9.117], [9.86, 1.13, 7.779], [2.009, 0.319, 11.002], [6.772, 2.326, 13.995], [0.425, 2.466, 9.683], [2.357, 2.89, 5.273], [7.856, 9.446, 9.897], [7.657, 5.864, 10.744], [6.804, 4.389, 5.985], [0.466, 2.711, 11.336], [1.598, 4.3, 7.282], [4.019, 8.985, 11.859], [5.981, 8.136, 6.022], [5.237, 0.248, 8.845], [1.528, 5.65, 5.071], [5.012, 1.175, 10.103], [9.491, 1.085, 6.192], [6.068, 3.783, 9.013], [8.904, 10.156, 5.74], [3.611, 9.394, 7.518], [0.962, 7.053, 5.753], [4.523, 9.166, 14.356], [10.297, 8.431, 9.675], [8.071, 6.928, 9.608], [1.304, 0.114, 9.551], [6.595, 4.855, 10.074], [7.414, 10.218, 11.298], [3.92, 7.771, 10.792], [8.875, 8.168, 7.466], [4.966, 9.235, 8.409], [0.256, 5.11, 7.785], [5.268, 6.311, 14.118], [0.075, 5.427, 10.96], [3.306, 9.262, 5.919], [1.01, 8.173, 10.722], [3.556, 0.761, 10.692], [8.444, 2.309, 5.972], [2.554, 6.49, 23.866], [2.266, 7.717, 19.686], [2.55, 1.241, 23.869], [4.237, 0.08, 18.066], [6.052, 8.93, 23.925], [0.747, 2.784, 18.115], [4.299, 1.28, 21.915], [7.768, 9.587, 16.878], [9.553, 5.119, 22.395], [4.302, 2.534, 23.499], [0.803, 7.782, 23.497], [9.411, 2.932, 17.371], [7.801, 7.783, 23.497], [2.513, 5.206, 20.297], [0.731, 6.357, 19.794], [2.64, 10.496, 20.247], [7.801, 1.283, 21.914], [0.802, 2.532, 23.498], [0.733, 1.394, 19.731], [2.553, 8.931, 23.929], [6.052, 5.633, 20.154], [0.804, 4.004, 22.109], [0.798, 1.282, 21.913], [2.553, 3.682, 23.927], [9.551, 6.487, 23.867], [7.8, 6.532, 21.912], [7.591, 3.158, 18.508], [2.685, 9.284, 18.492], [6.05, 6.489, 23.867], [9.552, 3.678, 23.92], [4.631, 8.32, 19.112], [2.555, 10.369, 22.4], [9.348, 9.472, 18.388], [6.052, 1.24, 23.869], [6.052, 5.119, 22.396], [7.397, 6.028, 17.908], [2.792, 3.462, 16.607], [7.946, 6.691, 19.685], [6.002, 4.447, 18.148], [7.802, 9.256, 22.109], [6.052, 10.369, 22.399], [9.553, 8.927, 23.92], [6.053, 3.681, 23.924], [8.047, 1.61, 19.844], [4.3, 6.53, 21.91], [6.15, 0.591, 20.078], [9.863, 7.688, 19.229], [4.116, 5.445, 18.23], [7.51, 8.615, 19.204], [4.302, 4.004, 22.11], [4.302, 7.781, 23.497], [9.682, 2.592, 20.204], [4.041, 3.148, 14.38], [7.803, 2.534, 23.498], [4.259, 1.285, 19.727], [2.61, 3.942, 18.551], [4.302, 9.254, 22.11], [1.292, 5.596, 18.017], [4.111, 7.556, 15.388], [4.113, 6.598, 19.829], [9.554, 10.369, 22.397], [0.806, 9.255, 22.11], [2.553, 5.118, 22.397], [7.802, 4.005, 22.108], [4.629, 3.002, 18.77], [9.593, 4.911, 16.71], [2.469, 2.464, 19.921], [0.856, 10.216, 18.39], [9.436, 2.749, 15.397], [9.553, 1.237, 23.87], [0.801, 6.53, 21.912], [9.478, 5.407, 20.272], [1.208, 3.845, 14.531], [9.23, 10.354, 14.678], [2.72, 4.136, 15.097], [5.386, 4.127, 12.455], [8.233, 5.035, 14.425], [9.464, 10.483, 20.263], [8.765, 9.019, 15.557], [10.082, 8.406, 16.608], [0.999, 6.8, 16.394], [6.956, 6.137, 15.722], [8.954, 1.034, 18.056], [9.741, 4.681, 14.999], [5.617, 7.693, 16.57], [7.954, 7.795, 14.799], [2.583, 8.189, 16.683], [5.98, 9.201, 17.985], [8.8, 1.562, 13.572], [5.291, 2.571, 13.35], [0.123, 6.137, 14.737], [4.742, 0.901, 13.019], [4.25, 6.398, 11.596], [2.761, 5.898, 15.313], [5.973, 4.543, 16.25], [6.48, 9.388, 12.402]]}, "structure_after_r2SCAN": {"cell_angstrom": [10.5, 10.5, 29.0], "elements": "O O O O Si O O Si O O O Si O O Si O O Si O O O O O O O O O O Si O Si O Si O O Si O Si O O O O Si O Si O O Si O O Si Si Si O O Si O O O O O Si Si O Si Si O Si Si Si O O O O O O O O O O Hf Hf Hf Hf Hf O Hf O O Hf Hf O O O O O O O O Hf O O O Hf Hf O Hf O O Hf Hf O Hf O O Hf O O O O O O Hf O O Hf Hf Hf O O Hf Hf Hf O Hf O O O O O O O O O O O V O O O V O Sc Sc O V O O O Sc Sc V O O O O O O", "tags": "010000101011000010001100101101100111011101101010101010001111111000110110212121212221211122121222221122121221111222212111122112112111222211111221111111111111111111111111", "positions_angstrom": [[1.927, 1.31, 7.467], [6.376, 0.979, 11.108], [3.949, 4.829, 5.696], [0.362, 1.265, 5.346], [1.901, 1.433, 5.834], [4.692, 8.739, 5.212], [6.966, 6.197, 12.05], [2.369, 4.428, 5.826], [1.519, 1.415, 11.902], [0.579, 6.617, 7.27], [0.475, 6.768, 11.558], [5.181, 9.33, 12.908], [9.398, 4.539, 7.047], [5.057, 4.369, 7.897], [8.849, 8.543, 5.892], [2.846, 0.21, 5.32], [1.546, 9.302, 11.605], [0.757, 1.27, 8.584], [10.086, 7.746, 5.171], [2.122, 8.178, 5.691], [8.802, 0.289, 11.852], [9.056, 4.947, 11.212], [7.41, 8.107, 5.259], [7.438, 3.297, 8.272], [5.115, 2.683, 9.717], [5.612, 6.641, 6.506], [4.927, 8.006, 9.467], [2.506, 7.445, 10.138], [5.364, 5.053, 6.466], [9.95, 2.637, 12.698], [5.605, 5.381, 12.429], [6.166, 9.104, 7.33], [8.04, 3.655, 6.795], [1.084, 4.15, 11.523], [0.236, 5.26, 9.35], [8.847, 8.286, 9.108], [9.86, 1.13, 7.779], [2.064, 0.217, 10.973], [7.075, 1.826, 13.829], [0.352, 2.364, 9.798], [2.357, 2.89, 5.273], [7.899, 9.461, 9.784], [7.753, 5.762, 10.713], [6.804, 4.389, 5.985], [0.527, 2.613, 11.459], [1.598, 4.3, 7.282], [4.16, 8.672, 11.83], [5.981, 8.136, 6.022], [5.331, 0.187, 8.938], [1.528, 5.65, 5.071], [5.041, 1.146, 10.149], [9.491, 1.085, 6.192], [6.066, 3.77, 8.995], [8.904, 10.156, 5.74], [3.611, 9.394, 7.518], [0.962, 7.053, 5.753], [4.861, 8.563, 14.282], [10.389, 8.393, 9.642], [8.208, 6.912, 9.685], [1.382, 0.103, 9.51], [6.601, 4.898, 9.985], [7.506, 10.182, 11.211], [4.021, 7.49, 10.736], [8.875, 8.168, 7.466], [4.966, 9.235, 8.409], [0.256, 5.11, 7.785], [5.406, 5.7, 14.011], [0.116, 5.308, 10.951], [3.306, 9.262, 5.919], [1.074, 8.019, 10.699], [3.627, 0.676, 10.77], [8.444, 2.309, 5.972], [2.969, 5.704, 23.693], [2.691, 6.956, 19.566], [2.965, 0.454, 23.696], [4.609, -0.679, 17.898], [6.467, 8.144, 23.751], [1.177, 2.058, 17.977], [4.714, 0.494, 21.741], [8.138, 8.913, 16.704], [9.967, 4.333, 22.221], [4.717, 1.747, 23.325], [1.218, 6.996, 23.323], [9.833, 2.333, 17.273], [8.216, 6.997, 23.323], [2.93, 4.43, 20.132], [1.154, 5.61, 19.616], [3.044, 9.727, 20.091], [8.216, 0.497, 21.74], [1.217, 1.746, 23.324], [1.133, 0.634, 19.553], [2.968, 8.144, 23.755], [6.487, 4.875, 19.967], [1.218, 3.218, 21.935], [1.213, 0.495, 21.739], [2.967, 2.895, 23.753], [9.966, 5.701, 23.693], [8.214, 5.746, 21.738], [8.013, 2.435, 18.374], [3.069, 8.513, 18.342], [6.465, 5.703, 23.693], [9.967, 2.892, 23.746], [5.05, 7.569, 18.979], [2.969, 9.583, 22.226], [9.764, 8.735, 18.177], [6.467, 0.454, 23.696], [6.467, 4.333, 22.222], [7.825, 5.272, 17.696], [3.3, 2.692, 16.451], [8.364, 5.927, 19.489], [6.396, 3.689, 17.993], [8.216, 8.469, 21.935], [6.467, 9.583, 22.226], [9.968, 8.141, 23.746], [6.468, 2.895, 23.75], [8.465, 0.85, 19.667], [4.715, 5.744, 21.736], [6.569, -0.21, 19.866], [10.307, 6.898, 18.918], [4.536, 4.7, 18.078], [7.954, 7.851, 19.021], [4.717, 3.217, 21.936], [4.716, 6.995, 23.323], [10.088, 1.831, 20.073], [4.431, 2.743, 14.097], [8.217, 1.747, 23.324], [4.659, 0.516, 19.562], [3.026, 3.176, 18.381], [4.717, 8.467, 21.936], [1.725, 4.828, 17.874], [4.371, 6.943, 15.302], [4.519, 5.842, 19.67], [9.968, 9.582, 22.224], [1.221, 8.469, 21.937], [2.967, 4.332, 22.223], [8.216, 3.219, 21.934], [5.069, 2.235, 18.636], [10.23, 4.223, 16.398], [2.89, 1.685, 19.748], [1.259, 9.45, 18.23], [9.682, 2.008, 15.354], [9.967, 0.45, 23.696], [1.216, 5.744, 21.739], [9.892, 4.66, 20.087], [1.617, 3.058, 14.433], [9.401, 9.653, 14.35], [3.097, 3.467, 14.988], [5.756, 3.734, 12.257], [8.497, 4.358, 14.349], [9.868, 9.706, 20.083], [9.06, 8.333, 15.334], [10.416, 7.71, 16.314], [1.188, 5.916, 16.195], [7.209, 5.469, 15.598], [9.449, 0.337, 17.903], [10.072, 3.941, 14.6], [5.912, 7.017, 16.445], [8.217, 7.106, 14.633], [2.842, 7.443, 16.586], [6.37, 8.518, 17.886], [9.079, 1.061, 13.639], [5.655, 2.087, 13.079], [0.415, 5.392, 14.347], [4.91, 0.436, 13.131], [4.437, 6.08, 11.465], [3.01, 5.22, 15.24], [6.327, 3.82, 16.098], [6.676, 9.198, 12.24]]}, "run_times": ["melt and quench of 2 cells with the learned potential PET-MAD, 64 runs (168 atoms): 1,994 to 5,073 s each on 4 vCPUs (AMD EPYC, Intel Xeon).", "r²SCAN relaxation, 128 runs (168 atoms): 128 to 999 s each on 16 vCPUs (AMD EPYC, Intel Xeon).", "HSE06 single point, 4 runs (168 atoms): 721 to 1,553 s each on 16 vCPUs (AMD EPYC, Intel Xeon)."]}